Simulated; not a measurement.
{"formula": "BaPd2Sb2", "space_group": "I4/mmm", "property": "relaxed structure and formation energy", "method": {"name": "r²SCAN+rVV10", "program": "dft", "known_error": "On compounds with a large volume per atom in our tests, it missed measured formation enthalpies by 0.06 eV per atom and volumes by 1.7% on average."}, "notes": ["A learned potential took the relaxation's first steps, and DFT finished it. No distortion of lower symmetry was looked for, except any that an order of spins or orbitals brings, so the crystal may be unstable against one.", "The values with spin–orbit coupling rest on a further run, with no atom moved. All the others leave it out.", "The hull is built from a list of measured and predicted phases of these elements, in the same method. Most of those were relaxed by a learned potential and then loosely by DFT, which in a few left the potential's cell as it was.", "In our tests the cohesive energies of 22 transition metals missed by 0.4 eV per atom on average, and a compound carries its elements' errors in proportion.", "The states at the Fermi level are averaged over about 0.1 eV.", "The relaxed crystal is itself among the listed phases, one from the Materials Project."], "values": {"formation_energy_eV_per_atom": -0.861, "energy_above_hull_meV_per_atom": 12, "cohesive_energy_eV_per_atom": 4.2, "band_gap_eV": 0.0, "states_at_fermi_level_per_eV_per_atom": 0.39, "unenhanced_sommerfeld_coefficient_mJ_per_K2_per_mol_of_atoms": 0.91, "density_g_per_cm3": 8.02, "volume_Å3_per_atom": 24.58, "magnetic_order": "none", "formation_energy_with_spin_orbit_eV_per_atom": -0.856, "band_gap_with_spin_orbit_eV": 0.0, "states_at_fermi_level_with_spin_orbit_per_eV_per_atom": 0.39, "dimensions_of_bonding": 3, "is_polar": false, "nearest_neighbours_Å": {"Pd–Sb": 2.68, "Ba–Pd": 3.63}, "neighbours": {"Ba": "8 Pd at 3.63 Å and 8 Sb at 3.65 Å [2 more Sb at 4.04 Å]", "Pd": "4 Sb at 2.68 Å, 4 Pd at 3.33 Å and 4 Ba at 3.63 Å", "Sb": "4 Pd at 2.68 Å, 1 Sb at 2.98 Å and 4 Ba at 3.65 Å [1 more Ba at 4.04 Å]"}, "lowest_mixture_of_other_formulas": [{"formula": "BaPd5Sb3", "space_group": "Cmcm", "share_of_atoms": 0.4, "formation_energy_eV_per_atom": -0.691, "structure_is_from": "Alexandria"}, {"formula": "BaPdSb2", "space_group": "Cmcm", "share_of_atoms": 0.356, "formation_energy_eV_per_atom": -0.915, "structure_is_from": "the Materials Project"}, {"formula": "Ba3Pd4Sb4", "space_group": "C2/m", "share_of_atoms": 0.244, "formation_energy_eV_per_atom": -0.958, "structure_is_from": "Alexandria"}], "energy_above_that_mixture_meV_per_atom": -25}, "structure": {"cell": {"a": 4.715, "c": 11.058}, "sites": [["Ba", "2a", 0, 0, 0], ["Pd", "4d", 0, 0.5, 0.25], ["Sb", "4e", 0, 0, 0.3653]], "relaxed_in": "r²SCAN+rVV10", "before_relaxation": {"source": "a calculated one from the Materials Project", "space_group": "I4/mmm", "cell": {"a": 4.746, "c": 11.156}, "sites": [["Ba", "2a", 0, 0, 0], ["Pd", "4d", 0, 0.5, 0.25], ["Sb", "4e", 0, 0, 0.3638]]}}, "notes_on_the_results": {"notes": ["The formation energy is relative to bcc Ba, fcc Pd (ferromagnetic in r²SCAN+rVV10, unlike the real metal; the moments lower it by about 10 meV per atom) and rhombohedral Sb.", "The crystal lies 12 meV per atom above another structure of this formula, one from the Materials Project in space group P4/nmm. That structure has a formation energy of −0.873 eV per atom and 24.2 Å³ per atom, and is listed with 10 atoms in its primitive cell. On its own mesh of k-points, that structure's gap is zero in r²SCAN+rVV10. The Materials Project or the COD lists a sample in that space group.", "No lower state came from starting with parallel spins."]}, "run_times": {"relaxation_and_ground_state": ["r²SCAN+rVV10 single point, 5 runs (5 atoms): from 5 s (256 k-points, light settings) to 18 s (256 k-points, spin-polarised, light settings) on 4 vCPUs (Intel Xeon), summing to 61 s.", "r²SCAN+rVV10 relaxation (5 atoms, 288 k-points, 5 steps): 28 s on 4 vCPUs (Intel Xeon).", "r²SCAN+rVV10 single point with band energies (5 atoms, 400 k-points, bands at 153 k-points): 15 s on 4 vCPUs (Intel Xeon).", "r²SCAN+rVV10 single point with density of states (5 atoms, 147 k-points, 1,176-point k-mesh for the density of states): 10 s on 4 vCPUs (Intel Xeon).", "r²SCAN+rVV10+SOC single point with density of states (5 atoms, 147 k-points, 1,176-point k-mesh for the density of states): 17 s on 16 vCPUs (AMD EPYC).", "Together these used 12 vCPU-minutes."]}}